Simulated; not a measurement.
{"formula": "Ba8Pt4Ag", "space_group": "Cm", "property": "relaxed structure and formation energy", "method": {"name": "r²SCAN", "program": "our DFT code", "known_error": "On alloys and other crystals with few anions or none in our tests, it missed measured formation enthalpies by 0.05 eV per atom and volumes by 1.5% on average. Its competing phases and elements may have used any of our builds. Put on one zero, their energies agreed within 0.13 meV per atom in nine of ten, but about one magnetic run in fifty ended in another state."}, "notes": ["The values with spin–orbit coupling rest on a further run, with no atom moved. All the others leave it out. In our tests on six compounds, our DFT code and VASP differed by 0.01 eV per atom on average in the coupling's effect on the formation energy.", "The hull is built from a list of measured and predicted phases of these elements, in the same method. Most of those were relaxed by a learned potential and then loosely by DFT, which in a few left the potential's cell as it was.", "In our tests the cohesive energies of 22 transition metals missed by 0.4 eV per atom on average, and a compound carries its elements' errors in proportion.", "The states at the Fermi level are averaged over about 0.1 eV.", "A label such as Ba1 counts that element's sites, in the structure's order.", "The formation energy is relative to bcc Ba, fcc Pt and fcc Ag.", "Our list of phases has no other structure of this formula, so none was compared."], "caution": "Some of these results are doubtful; see the notes after them.", "structure": {"cell": {"a": 22.243, "b": 4.637, "c": 15.921, "beta": 135.38}, "sites": [["Ba", "2a", 0, 0, 0], ["Ba", "2a", 0.0166, 0, 0.2805], ["Ba", "2a", 0.0369, 0, 0.6944], ["Ba", "2a", 0.308, 0, 0.9572], ["Ba", "2a", 0.3988, 0, 0.373], ["Ba", "2a", 0.6682, 0, 0.6241], ["Ba", "2a", 0.6909, 0, 0.041], ["Ba", "2a", 0.7101, 0, 0.3255], ["Pt", "2a", 0.0335, 0, 0.4934], ["Pt", "2a", 0.1978, 0, 0.1773], ["Pt", "2a", 0.5084, 0, 0.1414], ["Pt", "2a", 0.676, 0, 0.8295], ["Ag", "2a", 0.3657, 0, 0.5592]], "relaxed_in": "r²SCAN", "before_relaxation": {"source": "a calculated one from the Alexandria database", "space_group": "Cm", "cell": {"a": 22.074, "b": 4.688, "c": 15.644, "beta": 134.32}, "sites": [["Ba", "2a", 0, 0, 0], ["Ba", "2a", 0.0067, 0, 0.2783], ["Ba", "2a", 0.0375, 0, 0.7112], ["Ba", "2a", 0.3063, 0, 0.9554], ["Ba", "2a", 0.3994, 0, 0.3921], ["Ba", "2a", 0.6673, 0, 0.6246], ["Ba", "2a", 0.6996, 0, 0.0599], ["Ba", "2a", 0.7081, 0, 0.3402], ["Pt", "2a", 0.0328, 0, 0.5038], ["Pt", "2a", 0.1992, 0, 0.1926], ["Pt", "2a", 0.506, 0, 0.1427], ["Pt", "2a", 0.6751, 0, 0.8352], ["Ag", "2a", 0.3643, 0, 0.5865]]}}, "values": {"formation_energy_eV_per_atom": -0.609, "energy_above_hull_meV_per_atom": 77, "cohesive_energy_eV_per_atom": 3.83, "band_gap_eV": 0.0, "states_at_fermi_level_per_eV_per_atom": 0.42, "unenhanced_sommerfeld_coefficient_mJ_per_K2_per_mol_of_atoms": 0.99, "density_g_per_cm3": 5.72, "volume_Å3_per_atom": 44.36, "magnetic_order": "none", "formation_energy_with_spin_orbit_eV_per_atom": -0.563, "band_gap_with_spin_orbit_eV": 0.0, "states_at_fermi_level_with_spin_orbit_per_eV_per_atom": 0.4, "dimensions_of_bonding": 3, "is_polar": true, "nearest_neighbours_Å": {"Ba–Pt": 3.1, "Ba–Ag": 3.53}, "neighbours": {"Ba1, Ba2, Ba4, Ba6 and Ba7": "3 Pt at 3.10 to 3.15 Å", "Ba3 and Ba8": "3 Pt at 3.15 to 3.18 Å and 2 Ag at 3.58 to 3.59 Å", "Ba5": "3 Pt at 3.14 Å and 1 Ag at 3.53 Å", "Pt1, Pt2, Pt3 and Pt4": "6 Ba at 3.10 to 3.18 Å [octahedron, angles 84 to 97°]", "Ag": "5 Ba (1 at 3.53, 2 at 3.58 and 2 at 3.59 Å)"}, "lowest_mixture_of_other_formulas": [{"formula": "Ba2Pt", "space_group": "R-3m", "share_of_atoms": 0.808, "formation_energy_eV_per_atom": -0.723, "structure_is_from": "Alexandria"}, {"formula": "BaAg2", "space_group": "P6/mmm", "share_of_atoms": 0.115, "formation_energy_eV_per_atom": -0.291, "structure_is_from": "the Materials Project"}, {"formula": "BaPt", "space_group": "P6_3/mmc", "share_of_atoms": 0.077, "formation_energy_eV_per_atom": -0.893, "structure_is_from": "the Materials Project"}], "energy_above_that_mixture_meV_per_atom": 77}, "notes_on_the_results": {"notes": ["DFT reaches this structure both by itself and after a learned potential has taken the relaxation's first steps. No distortion of lower symmetry was looked for, except any that an order of spins or orbitals brings, so the crystal may be unstable against one.", "The crystal's relaxation moved far from the starting structure.", "The BaAg₂ in the mixture lies 7 meV per atom below a measured form, which is in space group Imma (COD 2009180).", "No lower state came from starting with parallel spins. The relaxation ended with a net 0.06 μB in its cell of 13 atoms, which counts as only a trace, so the final run had no spin."]}, "run_times": {"relaxation_and_ground_state": ["The learned potential PET-MAD, first guess at the structure, which DFT may not use (13 atoms): 13 s on 4 vCPUs (Intel Xeon).", "Our DFT code, r²SCAN single point, 2 runs (13 atoms, 20 k-points, spin-polarised): 67 s to 2.0 min each on 4 vCPUs (Intel Xeon).", "Our DFT code, r²SCAN single point, 3 runs (13 atoms, 81 k-points, light settings): from 14 s to 2.0 min (both of those: spin-polarised) on 16 vCPUs, summing to 2.5 min.", "Our DFT code, r²SCAN relaxation, 3 runs (13 atoms): from 17 s (24 k-points, 5 steps) to 3.3 min (81 k-points, spin-polarised, 7 steps) on 16 vCPUs (Intel Xeon), summing to 4.8 min.", "Our DFT code, r²SCAN single point with band energies (13 atoms, 81 k-points, bands at 138 k-points): 49 s on 16 vCPUs (Intel Xeon).", "Our DFT code, r²SCAN single point with density of states (13 atoms, 48 k-points, 384-point k-mesh for the density of states): 39 s on 16 vCPUs (Intel Xeon).", "Our DFT code, r²SCAN+SOC single point with density of states (13 atoms, 48 k-points, 384-point k-mesh for the density of states): 1.8 min on 16 vCPUs (AMD EPYC).", "Together these used 3.0 vCPU-hours."]}}